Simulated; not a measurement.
{"subject": "Diffusion of Sc along the Σ5 (310)[001] symmetric tilt boundary of Ir (fcc)", "series": ["Solutes and the host's own atoms diffusing along the Σ5 (310)[001] symmetric tilt boundary of Ir (fcc), in which the moving element changes", "Diffusion of Sc along grain boundaries of Ir (fcc), in which the boundary changes", "Diffusion of Sc along the Σ5 (310)[001] symmetric tilt boundary of metals, in which the host changes"], "method": "Plane-wave PAW r²SCAN, at a cutoff of 570 eV, with no spin–orbit coupling, zero-point energy, tunnelling or entropy. The periodic cell has 176 sites and one defect, 9.8 Å from its images. Its size is fixed, as are the atoms at its second boundary, 13.8 Å away. The perfect crystal's cell has 108 sites, and meshes that are about as dense. A learned potential proposed the defect's forms and the hops between them, some of several atoms at once, within about 4.5 Å of the boundary. An optimiser of ours then relaxed on r²SCAN's forces the forms that might be lowest, and the forms and saddles of the lowest routes, aiming at 0.03 eV/Å, on 4 k-points and with a Gaussian smearing of 0.25 eV. Those runs had no spin. It passed by those of the host's hops that the potential, corrected by the case's DFT results, put about 0.3 eV or more under their route's top. Hops in which atoms pass from site to site in a ring round the cell were left out. Each relaxed hop was traced from end to end, in steps that move no atom by more than about 1 Å, so a short one may have no points but its ends and its top. No frequencies were calculated. Each energy is a single point on 23 k-points, with a search for lower electronic states, extrapolated from a smearing of 0.15 eV. There the program solves a few k-points and interpolates to the rest, and the search's trials take a coarser mesh. The other methods are such single points on r²SCAN's deciding structures, on 23 k-points, scaled to their own volume of Ir: PBEsol (330 eV, lengths × 0.9959) and RPBE (330 eV, lengths × 1.011). Lengths, charges and moments are r²SCAN's. A route is a chain of hops that carries Sc on without end, at least partly along the named direction, and its migration barrier is its highest point over that defect's lowest form. A guest and its vacancy or extra atom travel together, within about half the cell's width, so routes on which they part are left out. Each activation energy counts from the lowest state in its own cell, so where the boundary binds the mover it can have a higher one than the crystal and still carry more. An activation energy adds the cost of forming that defect from the lowest state of Sc in the same cell, with the host's atoms taken from or given to the perfect crystal.", "known_errors": "In random cases without a gap, a second search, twice as hard and on another potential, changed the easiest direction's value by 0.03 eV on average (2% of the mean value), and by over 0.1 eV in 4 of 32, and the other direction's by 0.02 eV on average (1% of the mean value), and by over 0.1 eV in 3 of 32. In tests, mostly of metals' grain boundaries, a new search in a cell of about twice the area changed the easiest direction's value by 0.15 eV on average (8% of the mean value), and by over 0.1 eV in 7 of 12, and the other direction's by 0.13 eV on average (6% of the mean value), and by over 0.1 eV in 3 of 11. One ordered boundary or interface at 0 K isn't a real one, which is more disordered and has many routes.", "lab_check": "This sort missed its lab check, of activation energies in metals. Differences between guests in one metal were off by 0.41 eV, or 148% of their measured size. Differences between metals' self-diffusion were off by 0.50 eV, or 54% of their measured size. Most guests' measurements are of the triple product, which includes segregation, and were compared with the route's top over the guest in the perfect crystal. The median of three of our higher-energy boundaries stood for a polycrystal. Each was taken in its easiest direction, though a real polycrystal needs the harder ones too.", "clean_boundary": {"method": "r²SCAN", "crystal": "fcc", "sigma": 5, "disorientation_deg": 36.87, "energy_J_m2": 1.66, "excess_volume_A": 0.41, "work_of_separation_J_m2": 5.01, "roomiest_hole_radius_A": 2.13, "roomiest_hole_radius_in_the_bulk_A": 1.92, "repeat_in_coincidence_cells": 1, "found_by": "A search of 1,660 trials on interatomic potentials, ranked by the learned PET-MAD, varied the grains' slide, the boundary's number of atoms and its repeat, at the crystal's composition. r²SCAN relaxed the lowest candidates, and this is the lowest of those that ended soundly, or the simplest that ties with it."}, "in_the_perfect_crystal": [{"defect": "Sc on a site", "searched": {"PET-MAD": {"starts": 5, "forms": 1}, "r²SCAN": {"forms": 1}}, "forms": [{"form": "A", "Sc": {"neighbours_A": {"Ir": [2.74, 2.74, 2.74, 2.74, 2.74, 2.74, 2.74, 2.74, 2.74, 2.74, 2.74, 2.74]}, "next_atom_beyond_those_A": 3.83, "Voronoi_volume_A3": 14.5, "from_the_nearest_Ir_site_A": 0.0, "Bader_charge_e": 1.6}, "over_the_lowest_form_eV": {"r²SCAN": 0.0}}], "lowest_form_over_the_lowest_state_of_Sc_here_eV": {"r²SCAN": 0.0, "PBEsol": 0.0, "RPBE": 0.0}}, {"defect": "Sc in place of Ir, with one Ir vacancy", "searched": {"PET-MAD": {"starts": 20, "forms": 6, "paths": 14}, "r²SCAN": {"forms": 5, "paths": 2, "further_tops_looked_at": 1}}, "forms": [{"form": "A", "Sc": {"neighbours_A": {"Ir": [2.72, 2.72, 2.72, 2.72, 2.74, 2.74, 2.76, 2.76, 2.76, 2.76, 2.76, 2.8]}, "next_atom_beyond_those_A": 3.79, "Voronoi_volume_A3": 14.6, "from_the_nearest_Ir_site_A": 0.05, "Bader_charge_e": 1.61}, "emptiest_Ir_site_before_it_was_emptied": {"neighbours_A": {"Ir": [2.72, 2.72, 2.72, 2.72, 2.72, 2.72, 2.72, 2.72, 2.72, 2.72, 2.72, 2.72]}, "next_atom_beyond_those_A": 3.84, "Voronoi_volume_A3": 14.2}, "nearest_atom_to_that_site_now_A": 2.63, "Sc_to_that_A": 5.38, "over_the_lowest_form_eV": {"r²SCAN": 0.0}}, {"form": "B", "Sc": {"neighbours_A": {"Ir": [2.74, 2.74, 2.74, 2.74, 2.74, 2.74, 2.74, 2.74, 2.74, 2.74, 2.74, 2.74]}, "next_atom_beyond_those_A": 3.83, "Voronoi_volume_A3": 14.5, "from_the_nearest_Ir_site_A": 0.0, "Bader_charge_e": 1.6}, "emptiest_Ir_site_before_it_was_emptied": {"neighbours_A": {"Ir": [2.72, 2.72, 2.72, 2.72, 2.72, 2.72, 2.72, 2.72, 2.72, 2.72, 2.72, 2.72]}, "next_atom_beyond_those_A": 3.84, "Voronoi_volume_A3": 14.2}, "nearest_atom_to_that_site_now_A": 2.66, "Sc_to_that_A": 7.19, "over_the_lowest_form_eV": {"r²SCAN": 0.09}}, {"form": "C", "Sc": {"neighbours_A": {"Ir": [2.69, 2.69, 2.69, 2.69, 2.73, 2.73, 2.81, 2.81, 2.81, 2.81, 2.88]}, "next_atom_beyond_those_A": 3.66, "Voronoi_volume_A3": 16.2, "from_the_nearest_Ir_site_A": 0.18, "Bader_charge_e": 1.63}, "emptiest_Ir_site_before_it_was_emptied": {"neighbours_A": {"Ir": [2.72, 2.72, 2.72, 2.72, 2.72, 2.72, 2.72, 2.72, 2.72, 2.72, 2.72, 2.72]}, "next_atom_beyond_those_A": 3.84, "Voronoi_volume_A3": 14.2}, "nearest_atom_to_that_site_now_A": 2.54, "Sc_to_that_A": 2.54, "over_the_lowest_form_eV": {"r²SCAN": 0.14}}, {"form": "D", "Sc": {"neighbours_A": {"Ir": [2.73, 2.73, 2.74, 2.74, 2.74, 2.74, 2.74, 2.74, 2.74, 2.74, 2.76, 2.76]}, "next_atom_beyond_those_A": 3.83, "Voronoi_volume_A3": 14.5, "from_the_nearest_Ir_site_A": 0.01, "Bader_charge_e": 1.6}, "emptiest_Ir_site_before_it_was_emptied": {"neighbours_A": {"Ir": [2.72, 2.72, 2.72, 2.72, 2.72, 2.72, 2.72, 2.72, 2.72, 2.72, 2.72, 2.72]}, "next_atom_beyond_those_A": 3.84, "Voronoi_volume_A3": 14.2}, "nearest_atom_to_that_site_now_A": 2.67, "Sc_to_that_A": 4.7, "over_the_lowest_form_eV": {"r²SCAN": 0.23}}], "lowest_form_over_the_lowest_state_of_Sc_here_eV": {"r²SCAN": 1.53, "PBEsol": 1.79, "RPBE": 1.45}, "main_hops": [{"hop": 1, "between_forms": ["C", "C"], "atoms_that_move_A": [["Sc", 2.37]], "Sc_at_the_top": {"neighbours_A": {"Ir": [2.5, 2.51, 2.51, 2.51]}, "next_atom_beyond_those_A": 2.99, "Voronoi_volume_A3": 18.2, "Bader_charge_e": 1.63}, "top_over_its_two_ends_eV": {"r²SCAN": [1.13, 1.13]}, "top_over_the_lowest_form_eV": {"r²SCAN": 1.27}}, {"hop": 2, "between_forms": ["C", "D"], "atoms_that_move_A": [["Ir", 2.63]], "Ir_at_the_top": {"neighbours_A": {"Ir": [2.47, 2.48, 2.5, 2.52, 2.83, 2.93, 2.94, 3.0]}, "next_atom_beyond_those_A": 3.43, "Voronoi_volume_A3": 17.8, "Bader_charge_e": 0.04}, "top_over_its_two_ends_eV": {"r²SCAN": [2.51, 2.43]}, "top_over_the_lowest_form_eV": {"r²SCAN": 2.66}}], "lowest_route_in_any_direction": {"hops_in_a_repeat": 7, "repeat_A": 2.72, "highest_hop": 2, "migration_barrier_eV": {"r²SCAN": 2.66, "PBEsol": 2.76, "RPBE": 2.46}}}, {"defect": "Sc as an interstitial, or on a site beside an interstitial Ir atom", "not_calculated": "The learned potential put this defect's forms, and any routes that it found, over 1 eV above another's."}], "at_the_boundary": [{"defect": "Sc on a site", "searched": {"PET-MAD": {"starts": 23, "forms": 7}, "r²SCAN": {"forms": 1}}, "forms": [{"form": "A", "Sc": {"height_A": 0.66, "neighbours_A": {"Ir": [2.75, 2.75, 2.78, 2.78, 2.88, 2.97, 2.97, 2.98, 2.98, 3.05, 3.14, 3.24, 3.24, 3.29]}, "next_atom_beyond_those_A": 3.73, "Voronoi_volume_A3": 17.8, "from_the_nearest_Ir_site_A": 0.47, "Bader_charge_e": 1.69}, "over_the_lowest_form_eV": {"r²SCAN": 0.0}}], "lowest_form_over_the_lowest_state_of_Sc_here_eV": {"r²SCAN": 0.0, "PBEsol": 0.0, "RPBE": 0.0}}, {"defect": "Sc in place of Ir, with one Ir vacancy", "searched": {"PET-MAD": {"starts": 169, "forms": 216, "paths": 1047}, "r²SCAN": {"forms": 20, "paths": 14, "further_tops_looked_at": 14}}, "forms": [{"form": "A", "Sc": {"height_A": 0.65, "neighbours_A": {"Ir": [2.74, 2.75, 2.79, 2.79, 2.87, 2.96, 2.98, 3.01, 3.03, 3.08, 3.19, 3.19, 3.2, 3.23]}, "next_atom_beyond_those_A": 3.76, "Voronoi_volume_A3": 17.9, "from_the_nearest_Ir_site_A": 0.5, "Bader_charge_e": 1.7}, "emptiest_Ir_site_before_it_was_emptied": {"height_A": 4.19, "neighbours_A": {"Ir": [2.68, 2.7, 2.7, 2.7, 2.7, 2.7, 2.71, 2.72, 2.72, 2.73, 2.75, 2.75]}, "next_atom_beyond_those_A": 3.76, "Voronoi_volume_A3": 14.1}, "nearest_atom_to_that_site_now_A": 2.58, "Sc_to_that_A": 5.19, "over_the_lowest_form_eV": {"r²SCAN": 0.0}}, {"form": "B", "Sc": {"height_A": 0.63, "neighbours_A": {"Ir": [2.74, 2.77, 2.82, 2.88, 2.89, 2.96, 2.97, 3.0, 3.0, 3.07, 3.16, 3.16, 3.19, 3.24]}, "next_atom_beyond_those_A": 3.82, "Voronoi_volume_A3": 18.1, "from_the_nearest_Ir_site_A": 0.51, "Bader_charge_e": 1.71}, "emptiest_Ir_site_before_it_was_emptied": {"height_A": 2.91, "neighbours_A": {"Ir": [2.66, 2.67, 2.7, 2.7, 2.72, 2.72, 2.73, 2.73, 2.73, 2.73, 2.74, 2.74]}, "next_atom_beyond_those_A": 3.81, "Voronoi_volume_A3": 14.2}, "nearest_atom_to_that_site_now_A": 2.41, "Sc_to_that_A": 4.81, "over_the_lowest_form_eV": {"r²SCAN": 0.11}}, {"form": "C", "Sc": {"height_A": 0.63, "neighbours_A": {"Ir": [2.73, 2.74, 2.79, 2.89, 2.89, 2.99, 3.04, 3.04, 3.06, 3.16, 3.16, 3.22, 3.27]}, "next_atom_beyond_those_A": 3.68, "Voronoi_volume_A3": 19.1, "from_the_nearest_Ir_site_A": 0.58, "Bader_charge_e": 1.71}, "emptiest_Ir_site_before_it_was_emptied": {"height_A": 0.59, "neighbours_A": {"Ir": [2.5, 2.63, 2.63, 2.64, 2.66, 2.77, 2.77, 2.78, 2.78]}, "next_atom_beyond_those_A": 3.26, "Voronoi_volume_A3": 15.4}, "nearest_atom_to_that_site_now_A": 2.38, "Sc_to_that_A": 2.39, "over_the_lowest_form_eV": {"r²SCAN": 0.59}}, {"form": "D", "Sc": {"height_A": 0.59, "neighbours_A": {"Ir": [2.74, 2.75, 2.75, 2.75, 2.92, 3.0, 3.0, 3.01, 3.01, 3.17, 3.17, 3.19, 3.23]}, "next_atom_beyond_those_A": 3.61, "Voronoi_volume_A3": 18.4, "from_the_nearest_Ir_site_A": 0.53, "Bader_charge_e": 1.69}, "emptiest_Ir_site_before_it_was_emptied": {"height_A": 2.32, "neighbours_A": {"Ir": [2.63, 2.63, 2.7, 2.7, 2.71, 2.71, 2.72, 2.72, 2.72, 2.75, 2.75]}, "next_atom_beyond_those_A": 3.46, "Voronoi_volume_A3": 14.8}, "nearest_atom_to_that_site_now_A": 2.61, "Sc_to_that_A": 3.02, "over_the_lowest_form_eV": {"r²SCAN": 0.88}}, {"form": "E", "Sc": {"height_A": 2.07, "neighbours_A": {"Ir": [2.61, 2.61, 2.74, 2.74, 2.76, 2.76, 2.88, 2.89, 2.93, 2.93, 3.19]}, "next_atom_beyond_those_A": 3.8, "Voronoi_volume_A3": 17.5, "from_the_nearest_Ir_site_A": 0.25, "Bader_charge_e": 1.64}, "emptiest_Ir_site_before_it_was_emptied": {"height_A": 1.09, "neighbours_A": {"Ir": [2.72, 2.72, 2.72, 2.74, 2.74, 2.74, 2.77, 2.77, 2.78, 2.78]}, "next_atom_beyond_those_A": 3.46, "Voronoi_volume_A3": 16.6}, "nearest_atom_to_that_site_now_A": 2.55, "Sc_to_that_A": 2.55, "over_the_lowest_form_eV": {"r²SCAN": 1.2}}, {"form": "F", "Sc": {"height_A": 2.08, "neighbours_A": {"Ir": [2.67, 2.67, 2.72, 2.72, 2.73, 2.76, 2.76, 2.82, 2.9, 2.9, 2.91]}, "next_atom_beyond_those_A": 3.73, "Voronoi_volume_A3": 16.8, "from_the_nearest_Ir_site_A": 0.23, "Bader_charge_e": 1.63}, "emptiest_Ir_site_before_it_was_emptied": {"height_A": 1.09, "neighbours_A": {"Ir": [2.72, 2.72, 2.72, 2.74, 2.74, 2.74, 2.77, 2.77, 2.78, 2.78]}, "next_atom_beyond_those_A": 3.46, "Voronoi_volume_A3": 16.6}, "nearest_atom_to_that_site_now_A": 2.69, "Sc_to_that_A": 3.23, "over_the_lowest_form_eV": {"r²SCAN": 1.34}}, {"form": "G", "Sc": {"height_A": 2.1, "neighbours_A": {"Ir": [2.59, 2.63, 2.72, 2.75, 2.76, 2.76, 2.86, 2.87, 2.9, 2.91, 3.1, 3.21]}, "next_atom_beyond_those_A": 3.79, "Voronoi_volume_A3": 16.1, "from_the_nearest_Ir_site_A": 0.22, "Bader_charge_e": 1.63}, "emptiest_Ir_site_before_it_was_emptied": {"height_A": 0.59, "neighbours_A": {"Ir": [2.5, 2.63, 2.63, 2.64, 2.66, 2.77, 2.77, 2.78, 2.78]}, "next_atom_beyond_those_A": 3.26, "Voronoi_volume_A3": 15.4}, "nearest_atom_to_that_site_now_A": 1.98, "Sc_to_that_A": 4.82, "host_atoms_well_off_their_sites": 1, "over_the_lowest_form_eV": {"r²SCAN": 1.94}}, {"form": "H", "Sc": {"height_A": 0.37, "neighbours_A": {"Ir": [2.45, 2.64, 2.71, 2.83, 2.86, 2.88, 2.89, 2.92, 3.0, 3.15, 3.22]}, "next_atom_beyond_those_A": 3.67, "Voronoi_volume_A3": 17.3, "from_the_nearest_Ir_site_A": 0.32, "Bader_charge_e": 1.62}, "emptiest_Ir_site_before_it_was_emptied": {"height_A": 0.59, "neighbours_A": {"Ir": [2.5, 2.63, 2.63, 2.64, 2.66, 2.77, 2.77, 2.78, 2.78]}, "next_atom_beyond_those_A": 3.26, "Voronoi_volume_A3": 15.4}, "nearest_atom_to_that_site_now_A": 1.87, "Sc_to_that_A": 4.78, "host_atoms_well_off_their_sites": 1, "over_the_lowest_form_eV": {"r²SCAN": 2.02}}, {"form": "I", "Sc": {"height_A": 0.59, "neighbours_A": {"Ir": [2.52, 2.6, 2.64, 2.78, 2.89, 2.91, 2.92, 2.98, 2.99]}, "next_atom_beyond_those_A": 3.21, "Voronoi_volume_A3": 17.2, "from_the_nearest_Ir_site_A": 0.55, "Bader_charge_e": 1.63}, "emptiest_Ir_site_before_it_was_emptied": {"height_A": 0.59, "neighbours_A": {"Ir": [2.5, 2.63, 2.63, 2.64, 2.66, 2.77, 2.77, 2.78, 2.78]}, "next_atom_beyond_those_A": 3.26, "Voronoi_volume_A3": 15.4}, "nearest_atom_to_that_site_now_A": 1.65, "Sc_to_that_A": 4.5, "host_atoms_well_off_their_sites": 1, "over_the_lowest_form_eV": {"r²SCAN": 2.27}}], "lowest_form_over_the_lowest_state_of_Sc_here_eV": {"r²SCAN": 1.21, "PBEsol": 1.49, "RPBE": 1.18}, "main_hops": [{"hop": 1, "between_forms": ["D", "F"], "atoms_that_move_A": [["Sc", 2.8]], "Sc_at_the_top": {"height_A": 0.94, "neighbours_A": {"Ir": [2.5, 2.5, 2.61, 2.61]}, "next_atom_beyond_those_A": 2.9, "Voronoi_volume_A3": 20.2, "Bader_charge_e": 1.65}, "top_over_its_two_ends_eV": {"r²SCAN": [1.45, 0.99]}, "top_over_the_lowest_form_eV": {"r²SCAN": 2.33}}, {"hop": 2, "between_forms": ["one that isn't listed", "F"], "atoms_that_move_A": [["Ir", 2.03]], "Ir_at_the_top": {"height_A": 0.55, "neighbours_A": {"Ir": [2.46, 2.56, 2.57, 2.71, 2.75, 2.81]}, "next_atom_beyond_those_A": 3.21, "Voronoi_volume_A3": 19.2, "Bader_charge_e": -0.04}, "top_over_the_lowest_form_eV": {"r²SCAN": 2.37}}, {"hop": 3, "between_forms": ["H", "one that isn't listed"], "atoms_that_move_A": [["Ir", 2.15], ["Ir", 1.57]], "Ir_at_the_top": {"height_A": 1.04, "neighbours_A": {"Ir": [2.53, 2.54, 2.59, 2.63, 2.65, 2.65, 2.88, 3.04]}, "next_atom_beyond_those_A": 3.44, "Voronoi_volume_A3": 16.8, "Bader_charge_e": 0.03}, "top_over_the_lowest_form_eV": {"r²SCAN": 2.4}}, {"hop": 4, "between_forms": ["H", "I"], "atoms_that_move_A": [["Ir", 1.21], ["Ir", 1.11], ["Sc", 0.81]], "Sc_at_the_top": {"height_A": 0.56, "neighbours_A": {"Ir": [2.5, 2.64, 2.67, 2.8, 2.81, 2.87, 2.88, 2.99, 3.0, 3.2]}, "next_atom_beyond_those_A": 3.53, "Voronoi_volume_A3": 17.2, "Bader_charge_e": 1.63}, "top_over_its_two_ends_eV": {"r²SCAN": [0.4, 0.15]}, "top_over_the_lowest_form_eV": {"r²SCAN": 2.42}}, {"hop": 5, "between_forms": ["one that isn't listed", "D"], "atoms_that_move_A": [["Ir", 2.65]], "Ir_at_the_top": {"height_A": 1.67, "neighbours_A": {"Ir": [2.47, 2.58, 2.66, 2.76, 2.78, 2.98, 3.04], "Sc": [2.68]}, "next_atom_beyond_those_A": 3.19, "Voronoi_volume_A3": 18.0, "Bader_charge_e": -0.14}, "top_over_the_lowest_form_eV": {"r²SCAN": 2.42}}, {"hop": 6, "between_forms": ["I", "C"], "atoms_that_move_A": [["Sc", 1.84], ["Ir", 1.73]], "Sc_at_the_top": {"height_A": 0.58, "neighbours_A": {"Ir": [2.59, 2.59, 2.64, 2.7, 2.73, 2.83, 3.01, 3.06]}, "next_atom_beyond_those_A": 3.27, "Voronoi_volume_A3": 18.1, "Bader_charge_e": 1.65}, "top_over_its_two_ends_eV": {"r²SCAN": [0.15, 1.83]}, "top_over_the_lowest_form_eV": {"r²SCAN": 2.42}}, {"hop": 7, "between_forms": ["one that isn't listed", "one that isn't listed"], "atoms_that_move_A": [["Ir", 2.65], ["Ir", 0.91]], "Ir_at_the_top": {"height_A": 1.26, "neighbours_A": {"Ir": [2.49, 2.58, 2.59, 2.72], "Sc": [2.6]}, "next_atom_beyond_those_A": 3.03, "Voronoi_volume_A3": 18.5, "Bader_charge_e": -0.17}, "top_over_the_lowest_form_eV": {"r²SCAN": 2.44}}, {"hop": 8, "between_forms": ["G", "E"], "atoms_that_move_A": [["Ir", 1.99]], "Ir_at_the_top": {"height_A": 0.14, "neighbours_A": {"Ir": [2.43, 2.54, 2.59, 2.68, 2.85, 2.87]}, "next_atom_beyond_those_A": 3.24, "Voronoi_volume_A3": 19.6, "Bader_charge_e": 0.01}, "top_over_its_two_ends_eV": {"r²SCAN": [0.52, 1.26]}, "top_over_the_lowest_form_eV": {"r²SCAN": 2.46}}], "lowest_route_along_[001]": {"highest_hop": 6, "migration_barrier_eV": {"r²SCAN": 2.42, "PBEsol": 2.33, "RPBE": 2.19}}, "lowest_route_along_[1-30]": {"hops_in_a_repeat": 34, "repeat_A": {"[001]": 0.0, "[1-30]": 6.08}, "highest_hop": 8, "migration_barrier_eV": {"r²SCAN": 2.46, "PBEsol": 2.44, "RPBE": 2.22}}}, {"defect": "Sc as an interstitial, or on a site beside an interstitial Ir atom", "searched": {"PET-MAD": {"starts": 136, "forms": 107, "paths": 1418}, "r²SCAN": {"forms": 25, "paths": 16, "further_tops_looked_at": 16}}, "forms": [{"form": "A", "Sc": {"height_A": 2.53, "neighbours_A": {"Ir": [2.78, 2.79, 2.79, 2.81, 2.81, 2.85, 2.85, 3.0, 3.01, 3.02, 3.1, 3.2, 3.2]}, "next_atom_beyond_those_A": 3.68, "Voronoi_volume_A3": 17.6, "from_the_nearest_Ir_site_A": 0.45, "Bader_charge_e": 1.7}, "Ir_atom_farthest_off_a_site": {"height_A": 1.16, "neighbours_A": {"Ir": [2.47, 2.53, 2.58, 2.61, 2.62, 2.75, 2.77, 2.78], "Sc": [2.81]}, "next_atom_beyond_those_A": 3.1, "Voronoi_volume_A3": 15.1, "from_the_nearest_Ir_site_A": 1.55}, "Sc_to_that_A": 2.81, "host_atoms_well_off_their_sites": 4, "over_the_lowest_form_eV": {"r²SCAN": 0.0}}, {"form": "B", "Sc": {"height_A": 0.52, "neighbours_A": {"Ir": [2.62, 2.63, 2.66, 2.73, 2.85, 2.85, 2.99, 3.1, 3.1, 3.13, 3.13, 3.24, 3.25, 3.25]}, "next_atom_beyond_those_A": 3.47, "Voronoi_volume_A3": 17.2, "from_the_nearest_Ir_site_A": 0.75, "Bader_charge_e": 1.66}, "Ir_atom_farthest_off_a_site": {"height_A": 0.27, "neighbours_A": {"Ir": [2.39, 2.57, 2.57, 2.57, 2.57, 2.58, 2.82, 2.82, 3.0], "Sc": [2.66]}, "next_atom_beyond_those_A": 3.47, "Voronoi_volume_A3": 14.1, "from_the_nearest_Ir_site_A": 1.61}, "Sc_to_that_A": 2.66, "host_atoms_well_off_their_sites": 3, "over_the_lowest_form_eV": {"r²SCAN": 1.23}}, {"form": "C", "Sc": {"height_A": 1.21, "neighbours_A": {"Ir": [2.38, 2.59, 2.59, 2.59, 2.8, 2.8, 2.8, 2.81, 2.99]}, "next_atom_beyond_those_A": 3.3, "Voronoi_volume_A3": 15.7, "from_the_nearest_Ir_site_A": 0.44, "Bader_charge_e": 1.58}, "Ir_atom_farthest_off_a_site": {"height_A": 0.57, "neighbours_A": {"Sc": [2.38], "Ir": [2.48, 2.49, 2.56, 2.57, 2.57, 2.62, 3.02, 3.02, 3.08, 3.12]}, "next_atom_beyond_those_A": 3.95, "Voronoi_volume_A3": 14.1, "from_the_nearest_Ir_site_A": 1.94}, "Sc_to_that_A": 2.38, "host_atoms_well_off_their_sites": 2, "over_the_lowest_form_eV": {"r²SCAN": 1.23}}, {"form": "D", "Sc": {"height_A": 1.29, "neighbours_A": {"Ir": [2.53, 2.56, 2.61, 2.63, 2.69, 2.73, 2.93, 2.94, 2.96, 3.16]}, "next_atom_beyond_those_A": 3.53, "Voronoi_volume_A3": 16.3, "from_the_nearest_Ir_site_A": 1.49, "Bader_charge_e": 1.59}, "Ir_atom_farthest_off_a_site": {"height_A": 1.15, "neighbours_A": {"Ir": [2.47, 2.55, 2.57, 2.57, 2.63, 2.74, 2.81, 3.1, 3.12], "Sc": [2.73]}, "next_atom_beyond_those_A": 3.44, "Voronoi_volume_A3": 15.5, "from_the_nearest_Ir_site_A": 1.55}, "Sc_to_that_A": 2.73, "host_atoms_well_off_their_sites": 3, "over_the_lowest_form_eV": {"r²SCAN": 1.27}}, {"form": "E", "Sc": {"height_A": 1.1, "neighbours_A": {"Ir": [2.45, 2.45, 2.49, 2.59, 2.7, 2.7, 2.71, 2.8]}, "next_atom_beyond_those_A": 3.22, "Voronoi_volume_A3": 15.0, "from_the_nearest_Ir_site_A": 1.33, "Bader_charge_e": 1.52}, "Ir_atom_farthest_off_a_site": {"height_A": 0.18, "neighbours_A": {"Sc": [2.49], "Ir": [2.54, 2.54, 2.6, 2.6, 2.61, 2.61, 2.82, 2.82, 2.93]}, "next_atom_beyond_those_A": 3.56, "Voronoi_volume_A3": 14.4, "from_the_nearest_Ir_site_A": 1.5}, "Sc_to_that_A": 2.49, "host_atoms_well_off_their_sites": 1, "over_the_lowest_form_eV": {"r²SCAN": 1.73}}], "lowest_form_over_the_lowest_state_of_Sc_here_eV": {"r²SCAN": 1.37, "PBEsol": 1.45, "RPBE": 1.27}, "main_hops": [{"hop": 1, "between_forms": ["one that isn't listed", "D"], "atoms_that_move_A": [["Ir", 1.42], ["Ir", 1.29], ["Sc", 1.21], ["Ir", 0.84]], "Sc_at_the_top": {"height_A": 1.38, "neighbours_A": {"Ir": [2.49, 2.52, 2.6, 2.62, 2.64, 2.72, 2.85, 2.91, 2.95, 3.2]}, "next_atom_beyond_those_A": 3.53, "Voronoi_volume_A3": 15.6, "Bader_charge_e": 1.57}, "top_over_the_lowest_form_eV": {"r²SCAN": 1.89}}, {"hop": 2, "between_forms": ["D", "C"], "atoms_that_move_A": [["Ir", 1.45], ["Ir", 1.37], ["Ir", 1.33], ["Sc", 1.18]], "Sc_at_the_top": {"height_A": 1.16, "neighbours_A": {"Ir": [2.54, 2.54, 2.58, 2.58, 2.63, 2.64, 2.78, 2.87, 3.08, 3.13]}, "next_atom_beyond_those_A": 3.3, "Voronoi_volume_A3": 15.3, "Bader_charge_e": 1.56}, "top_over_its_two_ends_eV": {"r²SCAN": [0.65, 0.69]}, "top_over_the_lowest_form_eV": {"r²SCAN": 1.92}}, {"hop": 3, "between_forms": ["B", "E"], "atoms_that_move_A": [["Ir", 2.35], ["Sc", 2.03], ["Ir", 1.0]], "Sc_at_the_top": {"height_A": 0.06, "neighbours_A": {"Ir": [2.45, 2.56, 2.56, 2.72, 2.72, 2.74, 2.79, 2.82, 2.95, 2.95]}, "next_atom_beyond_those_A": 3.43, "Voronoi_volume_A3": 15.4, "Bader_charge_e": 1.57}, "top_over_its_two_ends_eV": {"r²SCAN": [0.91, 0.4]}, "top_over_the_lowest_form_eV": {"r²SCAN": 2.14}}], "lowest_route_along_[001]": {"hops_in_a_repeat": 6, "repeat_A": {"[001]": 3.84, "[1-30]": 0.0}, "highest_hop": 2, "migration_barrier_eV": {"r²SCAN": 1.92, "PBEsol": 1.84, "RPBE": 1.79}}, "lowest_route_along_[1-30]": {"hops_in_a_repeat": 16, "repeat_A": {"[001]": 0.0, "[1-30]": 6.08}, "highest_hop": 3, "migration_barrier_eV": {"r²SCAN": 2.14, "PBEsol": 2.15, "RPBE": 2.0}}}], "result": {"in the perfect crystal": {"carried_in_r²SCAN_by": "Sc in place of Ir, with one Ir vacancy", "activation_energy_eV": {"r²SCAN": 4.19, "PBEsol": 4.54, "RPBE": 3.91}}, "along [001]": {"carried_in_r²SCAN_by": "Sc as an interstitial, or on a site beside an interstitial Ir atom", "activation_energy_eV": {"r²SCAN": 3.29, "PBEsol": 3.29, "RPBE": 3.05}}, "along [1-30]": {"carried_in_r²SCAN_by": "Sc as an interstitial, or on a site beside an interstitial Ir atom", "activation_energy_eV": {"r²SCAN": 3.51, "PBEsol": 3.61, "RPBE": 3.27}}, "segregation_energy_eV_negative_if_bound": {"r²SCAN": -1.07, "PBEsol": -1.12, "RPBE": -1.06}, "easiest_top_over_the_lowest_state_in_the_perfect_crystal_eV": {"r²SCAN": 2.22, "PBEsol": 2.17, "RPBE": 1.99}, "easiest_direction_less_the_perfect_crystal_eV": {"r²SCAN": -0.89, "PBEsol": -1.25, "RPBE": -0.86}, "agreement": "The methods agree on the sign. In r²SCAN, PBEsol and RPBE the activation energy is lower along the boundary. They span 0.39 eV, or 31% of the largest.", "with_the_segregation_energy_counted": {"about": "That difference plus the segregation energy is the change in the activation energy of the flux of Sc, while it's dilute and in equilibrium with the perfect crystal. A strongly bound one soon fills its sites, and then gains less.", "easiest_direction_less_the_perfect_crystal_eV": {"r²SCAN": -1.96, "PBEsol": -2.37, "RPBE": -1.92}, "agreement": "The methods agree on the sign. In r²SCAN, PBEsol and RPBE that flux has a lower activation energy along the boundary. They span 0.45 eV, or 19% of the largest."}, "log10_rates": {"about": "The common logarithm of (kT/h) exp(−E/kT), per second, with that activation energy as E. The prefactor is assumed, and entropies and correlation are left out, so it may be off by a few powers of ten.", "at_100_C": {"easiest direction": {"r²SCAN": -31.5, "PBEsol": -31.5, "RPBE": -28.3, "spread": 3.2}, "perfect crystal": {"r²SCAN": -43.7, "PBEsol": -48.4, "RPBE": -39.9, "spread": 8.5}}, "at_400_C": {"easiest direction": {"r²SCAN": -11.5, "PBEsol": -11.5, "RPBE": -9.7, "spread": 1.8}, "perfect crystal": {"r²SCAN": -18.2, "PBEsol": -20.8, "RPBE": -16.1, "spread": 4.7}}}}, "structures": {"of": "Sc as an interstitial, or on a site beside an interstitial Ir atom, at the boundary, relaxed in r²SCAN", "cell_A": [[7.69, 6.0794, 0.0], [-7.69, 6.0794, 0.0], [0.0, 0.0, 27.5599]], "boundary_at_z_A": 13.78, "symbols": "Ir Ir Ir Ir Ir Ir Ir Ir Ir Ir Ir Ir Ir Ir Ir Ir Ir Ir Ir Ir Ir Ir Ir Ir Ir Ir Ir Ir Ir Ir Ir Ir Ir Ir Ir Ir Ir Ir Ir Ir Ir Ir Ir Ir Ir Ir Ir Ir Ir Ir Ir Ir Ir Ir Ir Ir Ir Ir Ir Ir Ir Ir Ir Ir Ir Ir Ir Ir Ir Ir Ir Ir Ir Ir Ir Ir Ir Ir Ir Ir Ir Ir Ir Ir Ir Ir Ir Ir Ir Ir Ir Ir Ir Ir Ir Ir Ir Ir Ir Ir Ir Ir Ir Ir Ir Ir Ir Ir Ir Ir Ir Ir Ir Ir Ir Ir Ir Ir Ir Ir Ir Ir Ir Ir Ir Ir Ir Ir Ir Ir Ir Ir Ir Ir Ir Ir Ir Ir Ir Ir Ir Ir Ir Ir Ir Ir Ir Ir Ir Ir Ir Ir Ir Ir Ir Ir Ir Ir Ir Ir Ir Ir Ir Ir Ir Ir Ir Ir Ir Ir Ir Ir Ir Ir Ir Ir Sc", "lowest_form_A": [[-0.96, 8.61, 0.59], [-2.88, 6.67, 1.09], [-0.96, 10.94, 1.81], [-0.96, 7.9, 25.75], [-2.88, 9.71, 26.47], [-0.96, 11.64, 26.97], [2.88, 2.53, 0.59], [0.96, 0.59, 1.09], [2.88, 4.87, 1.81], [2.88, 1.83, 25.75], [0.96, 3.63, 26.47], [2.88, 5.57, 26.97], [2.88, 8.61, 0.59], [0.96, 6.67, 1.09], [2.88, 10.94, 1.81], [2.88, 7.9, 25.75], [0.96, 9.71, 26.47], [2.88, 11.64, 26.97], [6.73, 8.61, 0.59], [4.81, 6.67, 1.09], [6.73, 10.94, 1.81], [6.73, 7.9, 25.75], [4.81, 9.71, 26.47], [6.73, 11.64, 26.97], [-2.88, 9.1, 2.3], [-0.96, 7.3, 2.9], [-2.89, 11.53, 3.52], [-0.96, 9.72, 4.18], [-2.88, 7.9, 4.73], [-0.97, 12.16, 5.33], [-2.89, 10.33, 5.95], [-0.95, 8.48, 6.59], [-2.88, 6.69, 7.13], [-0.97, 10.93, 7.75], [-2.89, 9.11, 8.37], [-0.93, 7.3, 9.05], [-2.93, 11.56, 9.53], [-1.0, 9.76, 10.13], [-2.83, 7.85, 10.84], [-0.97, 6.03, 11.45], [-2.94, 10.27, 11.92], [-0.95, 7.87, 13.81], [-3.0, 6.46, 13.18], [-2.94, 9.66, 14.38], [-0.96, 11.58, 14.91], [-2.9, 7.3, 15.58], [-1.02, 9.14, 16.18], [-2.88, 10.93, 16.75], [-0.97, 6.69, 17.36], [-2.91, 8.51, 18.01], [-0.97, 10.32, 18.59], [-2.9, 6.07, 19.18], [-0.97, 7.89, 19.79], [-2.88, 9.73, 20.41], [-0.96, 11.54, 21.0], [-2.88, 7.29, 21.61], [-0.96, 9.11, 22.22], [-2.88, 10.94, 22.82], [-0.96, 6.67, 23.38], [-2.88, 8.49, 24.03], [-0.96, 10.34, 24.66], [-2.88, 12.14, 25.26], [0.96, 3.02, 2.3], [2.88, 1.22, 2.9], [0.96, 5.45, 3.52], [2.88, 3.64, 4.16], [0.96, 1.82, 4.74], [2.88, 6.07, 5.34], [0.96, 4.26, 5.95], [2.89, 2.42, 6.55], [0.96, 0.63, 7.16], [2.87, 4.86, 7.77], [0.96, 3.03, 8.36], [2.9, 1.21, 8.94], [0.96, 5.5, 9.61], [2.89, 3.62, 10.17], [0.96, 1.74, 10.79], [2.9, 0.08, 11.3], [0.96, 4.13, 11.87], [2.89, 2.4, 12.64], [0.96, 0.35, 13.12], [0.96, 3.53, 14.34], [2.9, 5.43, 14.94], [0.96, 1.2, 15.56], [2.87, 3.02, 16.13], [0.96, 4.82, 16.73], [2.88, 0.61, 17.36], [0.96, 2.42, 17.98], [2.88, 4.24, 18.56], [0.96, -0.0, 19.2], [2.88, 1.81, 19.8], [0.96, 3.65, 20.4], [2.88, 5.45, 20.97], [0.96, 1.22, 21.62], [2.88, 3.03, 22.22], [0.96, 4.86, 22.82], [2.88, 0.6, 23.4], [0.96, 2.41, 24.04], [2.88, 4.26, 24.66], [0.96, 6.06, 25.25], [0.96, 9.1, 2.31], [2.88, 7.3, 2.9], [0.96, 11.53, 3.54], [2.88, 9.72, 4.18], [0.96, 7.9, 4.74], [2.89, 12.16, 5.33], [0.96, 10.34, 5.95], [2.87, 8.48, 6.59], [0.96, 6.69, 7.18], [2.89, 10.93, 7.75], [0.96, 9.12, 8.43], [2.85, 7.3, 9.05], [0.96, 11.52, 9.53], [2.34, 10.15, 12.62], [2.92, 9.76, 10.13], [2.89, 6.03, 11.45], [-0.43, 10.15, 12.62], [2.87, 7.87, 13.81], [0.96, 6.2, 13.26], [0.96, 9.64, 14.6], [2.88, 11.58, 14.9], [0.96, 7.26, 15.61], [2.94, 9.14, 16.18], [0.96, 10.95, 16.81], [2.89, 6.69, 17.36], [0.96, 8.51, 18.01], [2.88, 10.32, 18.59], [0.96, 6.07, 19.16], [2.89, 7.89, 19.79], [0.96, 9.73, 20.42], [2.88, 11.54, 21.0], [0.96, 7.29, 21.6], [2.88, 9.11, 22.22], [0.96, 10.94, 22.82], [2.88, 6.67, 23.38], [0.96, 8.48, 24.03], [2.89, 10.34, 24.66], [0.96, 12.14, 25.26], [4.81, 9.1, 2.3], [6.73, 7.3, 2.9], [4.81, 11.53, 3.52], [6.73, 9.71, 4.16], [4.8, 7.9, 4.73], [6.73, 12.15, 5.34], [4.81, 10.33, 5.95], [6.72, 8.5, 6.55], [4.8, 6.69, 7.13], [6.74, 10.94, 7.77], [4.8, 9.11, 8.37], [6.7, 7.29, 8.94], [4.85, 11.56, 9.53], [6.72, 9.7, 10.17], [4.75, 7.85, 10.84], [6.71, 6.16, 11.3], [4.85, 10.27, 11.93], [6.72, 8.48, 12.64], [4.92, 6.46, 13.18], [4.86, 9.66, 14.38], [6.71, 11.51, 14.94], [4.82, 7.29, 15.58], [6.73, 9.1, 16.13], [4.8, 10.93, 16.75], [6.73, 6.69, 17.36], [4.83, 8.5, 18.01], [6.73, 10.32, 18.56], [4.82, 6.07, 19.18], [6.73, 7.89, 19.8], [4.8, 9.73, 20.41], [6.73, 11.53, 20.97], [4.8, 7.29, 21.61], [6.73, 9.11, 22.22], [4.8, 10.94, 22.82], [6.73, 6.68, 23.4], [4.81, 8.49, 24.03], [6.73, 10.34, 24.66], [4.81, 12.14, 25.26], [0.96, 8.12, 11.25]], "top_of_the_easiest_route_A": [[-0.96, 8.61, 0.59], [-2.88, 6.67, 1.09], [-0.96, 10.94, 1.81], [-0.96, 7.9, 25.75], [-2.88, 9.71, 26.47], [-0.96, 11.64, 26.97], [2.88, 2.53, 0.59], [0.96, 0.59, 1.09], [2.88, 4.87, 1.81], [2.88, 1.83, 25.75], [0.96, 3.63, 26.47], [2.88, 5.57, 26.97], [2.88, 8.61, 0.59], [0.96, 6.67, 1.09], [2.88, 10.94, 1.81], [2.88, 7.9, 25.75], [0.96, 9.71, 26.47], [2.88, 11.64, 26.97], [6.73, 8.61, 0.59], [4.81, 6.67, 1.09], [6.73, 10.94, 1.81], [6.73, 7.9, 25.75], [4.81, 9.71, 26.47], [6.73, 11.64, 26.97], [-2.88, 9.1, 2.3], [-0.96, 7.3, 2.91], [-2.89, 11.54, 3.52], [-0.97, 9.72, 4.18], [-2.89, 7.91, 4.74], [-0.97, 12.16, 5.34], [-2.9, 10.35, 5.95], [-0.97, 8.5, 6.59], [-2.88, 6.71, 7.16], [-0.97, 10.97, 7.74], [-2.92, 9.14, 8.37], [-0.95, 7.31, 9.05], [-2.9, 11.57, 9.55], [-2.84, 7.92, 10.85], [-0.98, 6.1, 11.47], [-3.12, 10.32, 11.91], [-0.95, 7.79, 13.92], [-3.02, 6.5, 13.18], [-2.94, 9.66, 14.37], [-0.92, 11.55, 14.92], [-2.91, 7.29, 15.58], [-0.99, 9.14, 16.16], [-2.87, 10.92, 16.74], [-0.96, 6.67, 17.36], [-2.88, 8.49, 18.0], [-0.95, 10.31, 18.6], [-2.88, 6.06, 19.16], [-0.96, 7.88, 19.78], [-2.88, 9.72, 20.41], [-0.95, 11.53, 21.0], [-2.88, 7.28, 21.6], [-0.95, 9.1, 22.22], [-2.88, 10.93, 22.82], [-0.96, 6.67, 23.38], [-2.88, 8.48, 24.03], [-0.96, 10.34, 24.66], [-2.88, 12.13, 25.25], [0.96, 3.02, 2.31], [2.88, 1.23, 2.9], [0.96, 5.46, 3.52], [2.88, 3.64, 4.17], [0.96, 1.82, 4.74], [2.87, 6.08, 5.34], [0.95, 4.26, 5.95], [2.88, 2.43, 6.57], [0.96, 0.63, 7.18], [2.85, 4.87, 7.77], [0.92, 3.06, 8.37], [2.88, 1.22, 8.97], [0.94, 5.52, 9.6], [2.83, 3.65, 10.14], [0.93, 1.79, 10.8], [2.9, 0.13, 11.34], [0.93, 4.18, 11.92], [2.86, 2.44, 12.65], [0.95, 0.47, 13.14], [0.98, 3.51, 14.36], [2.89, 5.46, 14.95], [0.96, 1.18, 15.59], [2.87, 3.02, 16.15], [0.97, 4.81, 16.74], [2.89, 0.6, 17.34], [0.98, 2.4, 17.99], [2.89, 4.23, 18.57], [0.96, -0.02, 19.19], [2.89, 1.8, 19.79], [0.97, 3.64, 20.4], [2.89, 5.44, 20.98], [0.97, 1.21, 21.62], [2.89, 3.02, 22.22], [0.97, 4.85, 22.82], [2.89, 0.59, 23.39], [0.96, 2.41, 24.04], [2.89, 4.26, 24.66], [0.96, 6.05, 25.25], [0.96, 9.1, 2.31], [2.88, 7.31, 2.9], [0.96, 11.53, 3.53], [2.88, 9.72, 4.17], [0.95, 7.91, 4.74], [2.88, 12.16, 5.35], [0.95, 10.34, 5.96], [2.87, 8.51, 6.58], [0.95, 6.71, 7.16], [2.88, 10.94, 7.76], [0.94, 9.14, 8.43], [2.86, 7.31, 9.0], [0.95, 11.52, 9.62], [2.92, 9.74, 10.1], [0.93, 7.99, 10.96], [2.86, 6.11, 11.41], [1.8, 10.28, 12.29], [2.95, 8.19, 13.14], [1.04, 6.36, 13.22], [1.03, 9.59, 14.56], [2.87, 11.52, 14.85], [0.97, 7.23, 15.62], [2.96, 9.09, 16.18], [0.97, 10.93, 16.78], [2.91, 6.68, 17.36], [0.98, 8.5, 18.0], [2.9, 10.31, 18.57], [0.97, 6.06, 19.16], [2.89, 7.88, 19.78], [0.97, 9.72, 20.41], [2.89, 11.52, 20.99], [0.97, 7.28, 21.6], [2.89, 9.1, 22.22], [0.97, 10.94, 22.82], [2.88, 6.67, 23.38], [0.96, 8.48, 24.03], [2.89, 10.34, 24.66], [0.96, 12.13, 25.26], [4.81, 9.1, 2.3], [6.72, 7.3, 2.9], [4.8, 11.53, 3.53], [6.72, 9.72, 4.17], [4.8, 7.91, 4.73], [6.73, 12.16, 5.34], [4.8, 10.34, 5.95], [6.72, 8.5, 6.55], [4.78, 6.72, 7.15], [6.72, 10.95, 7.78], [4.82, 9.12, 8.37], [6.7, 7.31, 8.95], [4.82, 11.57, 9.57], [6.7, 9.74, 10.21], [4.73, 7.89, 10.9], [6.7, 6.2, 11.33], [4.79, 10.3, 11.96], [6.71, 8.51, 12.66], [4.91, 6.43, 13.2], [4.88, 9.61, 14.4], [6.75, 11.43, 14.93], [4.84, 7.26, 15.6], [6.75, 9.08, 16.14], [4.81, 10.92, 16.72], [6.74, 6.68, 17.39], [4.83, 8.49, 18.0], [6.74, 10.31, 18.56], [4.83, 6.06, 19.19], [6.74, 7.88, 19.8], [4.81, 9.72, 20.41], [6.74, 11.52, 20.97], [4.81, 7.29, 21.61], [6.74, 9.1, 22.22], [4.81, 10.93, 22.82], [6.73, 6.67, 23.4], [4.81, 8.48, 24.03], [6.73, 10.34, 24.66], [4.81, 12.13, 25.25], [-1.01, 9.74, 10.08], [-0.7, 10.01, 12.62]]}, "run_times": ["search for forms and paths on the learned potential PET-MAD, 31 runs (107 to 177 atoms): 2 to 3,312 s each on 8 vCPUs (AMD EPYC, AMD EPYC 9755, Intel Xeon).", "search for forms and paths on the learned potential PET-MAD, 3 runs (175 to 177 atoms): 57 to 8,940 s each on 16 vCPUs (AMD EPYC, AMD EPYC 9755, Intel Xeon).", "force constants on the learned potential PET-MAD, from which DFT's optimiser starts, 32 runs (175 to 177 atoms): 51 to 356 s each on 8 vCPUs (AMD EPYC, AMD EPYC 9755, Intel Xeon).", "r²SCAN relaxations of forms, paths and saddles in the DFT code, 37 runs (175 to 177 atoms): 18 to 285 s each on one H100.", "r²SCAN single point, with a search for lower electronic states, in the DFT code, 33 runs (107 to 177 atoms): 40 to 100 s each on one H100.", "PBEsol stresses of the perfect crystal, for its lattice, in the DFT code (1 atoms): 5 s on 16 vCPUs (AMD EPYC).", "PBEsol single point, with a search for lower electronic states, in the DFT code, 10 runs (175 to 177 atoms): 28 to 37 s each on one H100.", "RPBE stresses of the perfect crystal, for its lattice, in the DFT code (1 atoms): 5 s on 16 vCPUs (AMD EPYC).", "RPBE single point, with a search for lower electronic states, in the DFT code, 10 runs (175 to 177 atoms): 29 to 38 s each on one H100.", "r²SCAN single point, with a search for lower electronic states, in the DFT code, 2 runs (108 to 176 atoms): 49 to 62 s each on one H200.", "PBEsol single point, with a search for lower electronic states, in the DFT code (176 atoms): 26 s on one H200.", "RPBE single point, with a search for lower electronic states, in the DFT code (176 atoms): 26 s on one H200.", "r²SCAN relaxations of forms, paths and saddles in the DFT code, 7 runs (107 to 108 atoms): 397 to 956 s each on 8 vCPUs (AMD EPYC 9755).", "PBEsol single point, with a search for lower electronic states, in the DFT code, 4 runs (107 to 108 atoms): 218 to 266 s each on 8 vCPUs (AMD EPYC, AMD EPYC 9755).", "RPBE single point, with a search for lower electronic states, in the DFT code, 4 runs (107 to 108 atoms): 258 to 448 s each on 8 vCPUs (AMD EPYC, AMD EPYC 9755)."]}